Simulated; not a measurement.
{"series": "Ions by the loss of SMe from Zr(SMe)X3, in the gas", "what_changes": "the ligand X", "about": "These values are gathered from the members' own records, and the series may have further members that aren't given here. A pair of members is compared in the methods that have both. The methods disagree on it if two put it in opposite orders, each by more than any stated margin, and it's otherwise too close to tell if one is within that margin. Signs are counted likewise. A percentage is null where the mean size is within the margin. Agreement between methods doesn't show that they're right.", "quantities": [{"quantity": "the threshold at 0 K of dissociative attachment, with the electron on what is lost, in eV", "methods_and_checks": ["A threshold is the least energy that an electron has to bring for the parts at rest, with no barrier or resonance calculated, and a negative one means that the step gives out energy. Single points in PySCF, in a triple-zeta basis with diffuse functions (quadruple zeta for CCSD(T)), on ωB97X-D3(BJ) structures, with a shared spin–orbit shift and, unless the value is vertical, zero-point energy. A member may never have been made. Each ion has the lowest form that any start reached. Other isomers weren't searched for, and may lie lower. Thresholds of attachment aren't checked against measurements."], "members": [{"member": "e⁻ + ZrCl3(SMe) → ZrCl3 + SMe⁻ (X = Cl)", "ωB97M-V": 1.72, "PBE0-D3(BJ)": 1.84, "r²SCAN-D4": 1.84, "B2GP-PLYP-D3(BJ)": 1.96, "CCSD(T)": 1.8}, {"member": "e⁻ + Zr(NMe2)3(SMe) → Zr(NMe2)3 + SMe⁻ (X = NMe2, dimethylamido)", "ωB97M-V": 2.05, "PBE0-D3(BJ)": 2.08, "r²SCAN-D4": 2.02, "B2GP-PLYP-D3(BJ)": 2.22}, {"member": "e⁻ + Zr(OMe)3(SMe) → Zr(OMe)3 + SMe⁻ (X = OMe, methoxo)", "ωB97M-V": 1.83, "PBE0-D3(BJ)": 1.87, "r²SCAN-D4": 1.85, "B2GP-PLYP-D3(BJ)": 1.99}], "agreement": {"margin": 0.05, "all methods": {"on_each_member's_sign": {"agree": 3, "disagree": 0}, "on_each_pair's_order": {"agree": 2, "disagree": 0, "too_close_to_tell": 1}}, "PBE0-D3(BJ) against ωB97M-V": {"on_each_member's_sign": {"agree": 3, "disagree": 0}, "on_each_pair's_order": {"agree": 2, "disagree": 0, "too_close_to_tell": 1}, "mean_difference": 0.0633, "mean_absolute_difference_as_percent_of_the_mean_size": 3.4, "mean_absolute_difference_in_changes_between_members_as_percent_of_their_mean_size": 27.3}, "r²SCAN-D4 against ωB97M-V": {"on_each_member's_sign": {"agree": 3, "disagree": 0}, "on_each_pair's_order": {"agree": 2, "disagree": 0, "too_close_to_tell": 1}, "mean_difference": 0.0367, "mean_absolute_difference_as_percent_of_the_mean_size": 3.0, "mean_absolute_difference_in_changes_between_members_as_percent_of_their_mean_size": 45.5}, "B2GP-PLYP-D3(BJ) against ωB97M-V": {"on_each_member's_sign": {"agree": 3, "disagree": 0}, "on_each_pair's_order": {"agree": 2, "disagree": 0, "too_close_to_tell": 1}, "mean_difference": 0.19, "mean_absolute_difference_as_percent_of_the_mean_size": 10.2, "mean_absolute_difference_in_changes_between_members_as_percent_of_their_mean_size": 24.2}}}, {"quantity": "the threshold at 0 K of dissociative ionisation, in eV", "methods_and_checks": ["A threshold is the least energy that an electron has to bring for the parts at rest, with no barrier or resonance calculated, and a negative one means that the step gives out energy. Single points in PySCF, in a triple-zeta basis with diffuse functions (quadruple zeta for CCSD(T)), on ωB97X-D3(BJ) structures, with a shared spin–orbit shift and, unless the value is vertical, zero-point energy. A member may never have been made. Each ion has the lowest form that any start reached. Other isomers weren't searched for, and may lie lower. The check that follows covers only the members that are marked as within it. On 16 measured thresholds of dissociative ionisation (of halomethanes, three hydrides and three carbonyls), ωB97M-V is off by a mean of 0.25 eV (2.1%), which passes the limit of 3% that was set beforehand, as do its trends."], "members": [{"member": "e⁻ + ZrCl3(SMe) → ZrCl3⁺ + SMe + 2 e⁻ (X = Cl)", "ωB97M-V": 11.4, "PBE0-D3(BJ)": 11.35, "r²SCAN-D4": 11.32, "B2GP-PLYP-D3(BJ)": 11.51, "CCSD(T)": 11.49}, {"member": "e⁻ + Zr(NMe2)3(SMe) → Zr(NMe2)3⁺ + SMe + 2 e⁻ (X = NMe2, dimethylamido)", "ωB97M-V": 9.02, "PBE0-D3(BJ)": 8.92, "r²SCAN-D4": 8.87, "B2GP-PLYP-D3(BJ)": 9.02}, {"member": "e⁻ + Zr(OMe)3(SMe) → Zr(OMe)3⁺ + SMe + 2 e⁻ (X = OMe, methoxo)", "ωB97M-V": 9.5, "PBE0-D3(BJ)": 9.44, "r²SCAN-D4": 9.41, "B2GP-PLYP-D3(BJ)": 9.53}], "agreement": {"margin": 0.05, "all methods": {"on_each_member's_sign": {"agree": 3, "disagree": 0}, "on_each_pair's_order": {"agree": 3, "disagree": 0}}, "PBE0-D3(BJ) against ωB97M-V": {"on_each_member's_sign": {"agree": 3, "disagree": 0}, "on_each_pair's_order": {"agree": 3, "disagree": 0}, "mean_difference": -0.07, "mean_absolute_difference_as_percent_of_the_mean_size": 0.7, "mean_absolute_difference_in_changes_between_members_as_percent_of_their_mean_size": 2.1}, "r²SCAN-D4 against ωB97M-V": {"on_each_member's_sign": {"agree": 3, "disagree": 0}, "on_each_pair's_order": {"agree": 3, "disagree": 0}, "mean_difference": -0.107, "mean_absolute_difference_as_percent_of_the_mean_size": 1.1, "mean_absolute_difference_in_changes_between_members_as_percent_of_their_mean_size": 2.9}, "B2GP-PLYP-D3(BJ) against ωB97M-V": {"on_each_member's_sign": {"agree": 3, "disagree": 0}, "on_each_pair's_order": {"agree": 3, "disagree": 0}, "mean_difference": 0.0467, "mean_absolute_difference_as_percent_of_the_mean_size": 0.5, "mean_absolute_difference_in_changes_between_members_as_percent_of_their_mean_size": 4.6}}}, {"quantity": "the threshold at 0 K of dissociative attachment, with the electron on what remains, in eV", "methods_and_checks": ["A threshold is the least energy that an electron has to bring for the parts at rest, with no barrier or resonance calculated, and a negative one means that the step gives out energy. Single points in PySCF, in a triple-zeta basis with diffuse functions (quadruple zeta for CCSD(T)), on ωB97X-D3(BJ) structures, with a shared spin–orbit shift and, unless the value is vertical, zero-point energy. A member may never have been made. Each ion has the lowest form that any start reached. Other isomers weren't searched for, and may lie lower. Thresholds of attachment aren't checked against measurements."], "members": [{"member": "e⁻ + ZrCl3(SMe) → ZrCl3⁻ + SMe (X = Cl)", "note": "The methods disagree on the spin of ZrCl3⁻: the triplet is lower in PBE0-D3(BJ), by up to 0.02 eV. The relaxed ZrCl3⁻ is taken as the singlet in every method. In the reference determinant of B2GP-PLYP-D3(BJ), ZrCl3⁻ is a mixture of spins (⟨S²⟩ is 0.62, against 0.00 for a pure singlet), which makes B2GP-PLYP-D3(BJ) less sure.", "ωB97M-V": 2.09, "PBE0-D3(BJ)": 2.24, "r²SCAN-D4": 2.26, "B2GP-PLYP-D3(BJ)": 2.38, "CCSD(T)": 2.15}, {"member": "e⁻ + Zr(NMe2)3(SMe) → Zr(NMe2)3⁻ + SMe (X = NMe2, dimethylamido)", "ωB97M-V": 3.77, "PBE0-D3(BJ)": 3.7, "r²SCAN-D4": 3.65, "B2GP-PLYP-D3(BJ)": 3.74}, {"member": "e⁻ + Zr(OMe)3(SMe) → Zr(OMe)3⁻ + SMe (X = OMe, methoxo)", "ωB97M-V": 3.37, "PBE0-D3(BJ)": 3.36, "r²SCAN-D4": 3.38, "B2GP-PLYP-D3(BJ)": 3.41}], "agreement": {"margin": 0.05, "all methods": {"on_each_member's_sign": {"agree": 3, "disagree": 0}, "on_each_pair's_order": {"agree": 3, "disagree": 0}}, "PBE0-D3(BJ) against ωB97M-V": {"on_each_member's_sign": {"agree": 3, "disagree": 0}, "on_each_pair's_order": {"agree": 3, "disagree": 0}, "mean_difference": 0.0233, "mean_absolute_difference_as_percent_of_the_mean_size": 2.5, "mean_absolute_difference_in_changes_between_members_as_percent_of_their_mean_size": 13.1}, "r²SCAN-D4 against ωB97M-V": {"on_each_member's_sign": {"agree": 3, "disagree": 0}, "on_each_pair's_order": {"agree": 3, "disagree": 0}, "mean_difference": 0.02, "mean_absolute_difference_as_percent_of_the_mean_size": 3.3, "mean_absolute_difference_in_changes_between_members_as_percent_of_their_mean_size": 17.3}, "B2GP-PLYP-D3(BJ) against ωB97M-V": {"on_each_member's_sign": {"agree": 3, "disagree": 0}, "on_each_pair's_order": {"agree": 3, "disagree": 0}, "mean_difference": 0.1, "mean_absolute_difference_as_percent_of_the_mean_size": 3.9, "mean_absolute_difference_in_changes_between_members_as_percent_of_their_mean_size": 19.0}}}]}